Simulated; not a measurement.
{"formula": "CsAmPS4", "space_group": "P2_1/m", "property": "refractive index and optical absorption", "method": {"name": "r²SCAN+rVV10 by independent particles, moved to HSE06's gap, without excitons, local fields, phonons or spin–orbit coupling", "program": "dft", "known_error": "In our test on PbTe, whose gap spin–orbit coupling nearly closes, this method falsely made it a solar cell of 28% efficiency."}, "notes": ["Spin–orbit coupling, which is left out, may change the gap and this spectrum.", "The onsets share the error of HSE06's gap. We have no test on such magnets, and in our tests on four magnetic dioxides of actinides HSE06 missed the measured gap by 0.3 eV on average.", "Coordinates of k are in the reciprocal axes of the conventional cell.", "The remaining notes are on the crystal's structure and ground state.", "Nearly all the compounds of Am from which the hull is built are copies of like elements' compounds, so a missing competing phase is likelier than usual.", "A partly filled 5f shell has several states in r²SCAN, and a calculation can end in one that is up to 0.1 eV per atom above the lowest, with another gap and another ranking of the magnetic orders. In our tests against measurement, r²SCAN bound trivalent americium too weakly, by about 0.8 eV for each Am atom, and tetravalent by 0.4. So it can make americium divalent where it really isn't.", "The ground state's moments on americium are the spins alone, without the orbital moments that spin–orbit coupling brings. In trivalent americium, the usual kind, the orbital moment cancels the spin, so americium may really have no moment.", "r²SCAN puts the filled 5f levels of americium too high and the empty ones too low, so the real gap may be much wider than r²SCAN's.", "The ground state's two gaps alone don't show whether spin–orbit coupling has inverted the bands.", "With spin–orbit coupling a gap in r²SCAN+rVV10 is usually too narrow, unless the bands are inverted, so it needn't be nearer the real one than the gap without.", "r²SCAN+rVV10 can choose the wrong magnetic order, or give one to a crystal that really has none."], "caution": "Some of these results are doubtful; see the notes after them.", "structure": {"cell": {"a": 6.188, "b": 6.717, "c": 9.612, "beta": 111.31}, "sites": [["Cs", "2e", 0.1806, 0.25, 0.4148], ["Am", "2e", 0.2905, 0.25, 0.969], ["P", "2e", 0.674, 0.25, 0.8094], ["S", "2e", 0.8597, 0.25, 0.0357], ["S", "2e", 0.8847, 0.25, 0.6898], ["S", "4f", 0.466, 0.0022, 0.7674]], "relaxed_in": "r²SCAN+rVV10", "starting_structure": "a guess, made by putting other elements into another crystal's structure, with its cell estimated from like compounds, by learned potentials and a fit to DFT's volumes"}, "values": {"refractive_index_at_long_wavelengths": 2.3, "electronic_permittivity": 5.3, "refractive_index_at_589_nm": 2.6, "refractive_index_at_589_nm_by_polarisation": {"at 33° from c": 2.43, "along b": 2.59, "at 11° from a": 2.78}, "birefringence_at_long_wavelengths": 0.153, "birefringence_at_589_nm": 0.356, "abbe_number": null, "onset_of_direct_absorption_at_1_per_μm_eV": 1.66, "onset_above_band_gap_eV": 0.21, "onset_of_direct_absorption_at_10_per_μm_eV": 2.23, "direct_absorption_at_589_nm_per_μm": 5.1, "efficiency_of_an_ideal_solar_cell_0.5_μm_thick_by_direct_absorption_percent": 24.9}, "ground_state": {"method": "r²SCAN+rVV10", "program": "dft", "energy_above_hull_meV_per_atom": 25, "magnetic_order": "ferromagnetic", "kind_of_order_is_decided_in_this_method": false}, "notes_on_the_results": {"notes": ["Spin–orbit coupling takes much of r²SCAN+rVV10's gap, so this spectrum, which lacks it, may be far from the real one.", "Every transition is moved up by 1.01 eV, which makes the least direct gap 1.46 eV, as in HSE06. That is also its band gap, to within 0.02 eV.", "The transition across r²SCAN+rVV10's least direct gap, at the zone-boundary point k = (0.5, 0, 0), is forbidden or nearly so: its Kane energy 2|p|²/m is under 0.01 eV. No transition at that point up to 3.0 eV higher has a mean Kane energy of 1 eV.", "Some polarisation reaches 1 per μm at 1.64 eV, and at 1.93 eV all of them do, a spread of 0.30 eV. The first polarisation lies along b and the last at 10° from c, 90° apart.", "Up to 8 eV, the mean ε₂, smoothed by 0.1 eV, has peaks of 2.4 at 2.4 eV and 1.4 at 3.6 eV.", "Light of 589 nm lies above the direct gap, so the index there is the real part of a complex one, which we haven't tested and which can change fast with the wavelength. The mean index doesn't rise from 656 nm to 486, where it is 2.53 and 2.29, so it has no Abbe number.", "Sunlight (AM1.5G) offers 31.1 mA/cm² above the band gap of 1.44 eV, of which a film 500 nm thick on a mirror, with no reflection at its front, absorbs 23.8. With only the radiative loss of a perfect absorber with that gap, a film's efficiency would be 24.9%. That is as uncertain as the absorption near the edge.", "The shift exceeds the gap that it corrects, so the strength of the absorption near the edge is uncertain. Where that absorption is strong, the index is uncertain too, even at long wavelengths. In a magnet one shift for all transitions is crude, and those within an ion's own shell, which colour many such crystals, are missing. Local fields, which are strong in a molecule or a molecular ion, would lower the index most along its bonds, and can halve the birefringence. With Am, spin–orbit coupling could lower the edge by anything from almost nothing to about 1.2 eV, and no value from this spectrum is corrected for that. If p, d or f levels of Am form a band edge, spin–orbit coupling mixes them, which can brighten a weak or forbidden transition, though not one that parity forbids, and can shrink the spread between polarisations. r²SCAN+rVV10 misplaces the f levels of Am, so the transitions from or to them are unreliable.", "The remaining notes are on the crystal's structure and ground state.", "The magnetic order is undecided, since the lowest states are too close to rank with confidence."]}, "run_times": {"this_property": ["HSE06 single point with band energies (14 atoms, 24 k-points, bands at 6 k-points, spin-polarised): 3.6 min on 16 vCPUs (AMD EPYC).", "PBEsol+U single point (14 atoms, 12 k-points, spin-polarised): 20 s on 4 vCPUs (Intel Xeon).", "HSE06 single point (14 atoms, 24 k-points, spin-polarised): 4.5 min on 16 vCPUs (Intel Xeon).", "r²SCAN+rVV10 single point with independent-particle optics, 2 runs (14 atoms, 120 k-points, spin-polarised): 66 s (1 k-point for the optics, 43 empty bands) and 15 min (91 empty bands, k·p interpolation between the k-points) on 16 vCPUs (Intel Xeon).", "Together these used 6.4 vCPU-hours."]}}